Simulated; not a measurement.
{"reaction": "AlCl2(O2CH) → AlCl2 + O2CH", "what": "Loss of O2CH from dichloro(formato)aluminium as a radical, in the gas", "ligands": {"O2CH": "formato"}, "about": "Each species is calculated as one uncharged molecule in vacuum, in its lowest form found, whatever its form in a real solid, liquid or vapour. Molecules are chosen to fill series, and some have never been made.", "series": ["Loss of O2CH from MCl2(O2CH) as a radical, in the gas", "Loss of X from AlCl2X as a radical, in the gas"], "method": {"program": "The DFT code, in Gaussian basis sets, with all electrons and scalar relativity (X2C).", "structures": "Shapes, conformers and spins were searched with the learned potential OrbMol-v2. The lowest few of each spin were then relaxed in PBE0-D3(BJ), which also gave the harmonic vibrations. That used x2c-TZVPPall on C and H, and the energies' basis on other atoms.", "energies": "Single points on those structures, each with a search for lower electronic states, in x2c-TZVPPall (quadruple zeta from K on) with added diffuse functions, and with no counterpoise correction. Open shells are unrestricted, and so is a singlet where that lowers it. Each species has the spin that is lowest in ωB97M-V, which is the main method. ωB97M(2) is a double hybrid.", "CCSD(T)": "On restricted Hartree–Fock orbitals, in x2c-TZVPPall, plus MP2's change on going to x2c-QZVPPall with added diffuse functions. Hf to Hg instead have cc-pwCVTZ-PP and cc-pwCVQZ-PP, with core potentials. The valence is correlated, with any shells just under it, and the rest is frozen. It isn't extrapolated to a complete basis. Where CCSD(T)'s reference wasn't Hartree–Fock's lowest determinant, both runs of MP2 kept that reference, by maximum overlap. ", "thermal_terms": "An ideal gas at 1 bar, of rigid rotors with PBE0-D3(BJ)'s unscaled harmonic vibrations. The entropy of modes under about 100 cm⁻¹ is damped by Grimme's formula. Only one conformer counts, so entropies and free energies of floppy molecules are rough. All the methods share these terms, and the spin–orbit shift.", "charges_and_bond_orders": "Intrinsic charges and spin populations come from the DFT code's own form of intrinsic atomic orbitals, and bond orders are Wiberg–Mayer indices in similar orbitals.", "spin_orbit_coupling": "Only degenerate radicals' first-order lowering is counted, from their PBE0 orbitals, or for a free atom from the DFT code's built-in PBE atom."}, "check_against_measurements": "This reaction counts as unchecked, as the check had too few cases like it. On 36 measured main-group bond enthalpies (nearly all to H, halogens or alkyls, and none of them to Ga or In), ωB97M-V is off by a mean of 10 kJ/mol (3.1%), and passes the marks that were set beforehand.", "check_of_the_search": "Of 139 random reactions that were searched again, with 2.5 times the effort and other random starts, 0 of 263 species and 2 of 32 saddles came out over 4 kJ/mol lower. The largest fall in a barrier was 41 kJ/mol (13%). The reaction enthalpies moved by a mean of 0.1 kJ/mol (0.04%). That leaves out 1 whose repeat hadn't ended.", "doubts": ["Some of these results are doubtful; see the notes after them."], "products_less_reactants": {"enthalpy_at_298_K_kJ_per_mol": {"ωB97M-V": 577.5, "PBE0-D3(BJ)": 535.6, "r²SCAN-D4": 521.7, "ωB97M(2)": 569.7, "CCSD(T)": 578.3}, "agreement": "The 5 values agree on its sign. They span 57 kJ/mol, or 10% of ωB97M-V's.", "its_parts_kJ_per_mol": {"ωB97M-V electronic energy": 597.9, "spin–orbit shift": 0.0, "PBE0-D3(BJ) zero-point energy": -23.9, "heating to 298 K": 3.6}, "PBE0-D3(BJ)_entropy_at_298_K_J_per_mol_K": 189, "ωB97M-V_Gibbs_energy_at_1_bar_kJ_per_mol": {"298 K": 521, "500 K": 482, "700 K": 444}, "D3(BJ)_dispersion's_part_of_PBE0's_value_kJ_per_mol": 6.4}, "the_broken_bond_in_PBE0-D3(BJ)": {"ligand": "O2CH", "binds": "by 2 of its 2 possible donor atoms", "distances_Å": {"Al–O": [1.89, 1.89]}, "sum_of_those_bonds'_orders": 0.78, "ligand's_intrinsic_charge_e": -0.45, "ligand's_Bader_charge_e": -0.85, "electronic_energy_to_part_the_unrelaxed_fragments_kJ_per_mol": 567, "their_relaxation_afterwards_kJ_per_mol": {"the rest": -1, "the ligand": -11}}, "ceilings_on_the_rate": {"method": "A rough ceiling, as no path was searched: the equilibrium constant, times the rate at which the two products would rejoin if every collision of hard spheres 5 Å across did so, and at most kT/h. A barrier to rejoining, a change of spin or the need to line up makes the real rate lower, perhaps by powers of ten. It's the forward rate alone, in the high-pressure limit, so a small molecule at a reactor's pressure can be far slower, and a surface far faster. The rates aren't checked against measurements, and an error of 10 kJ/mol changes one 8-fold at 300 °C. The methods share their entropies, whose error can be tenfold too, and isn't in the spread.", "200 °C": {"log10_of_the_rate_per_s": {"ωB97M-V": -44.0, "PBE0-D3(BJ)": -39.4, "r²SCAN-D4": -37.8, "ωB97M(2)": -43.1, "CCSD(T)": -44.1}, "spread_across_methods_in_powers_of_ten": 6.2, "in_ωB97M-V": {"set_by": "the products' parting", "ΔH_kJ_per_mol": 577, "log10_of_the_prefactor_of_exp(−ΔH/RT)_per_s": 19.7}}, "300 °C": {"log10_of_the_rate_per_s": {"ωB97M-V": -32.9, "PBE0-D3(BJ)": -29.1, "r²SCAN-D4": -27.8, "ωB97M(2)": -32.2, "CCSD(T)": -33.0}, "spread_across_methods_in_powers_of_ten": 5.2, "in_ωB97M-V": {"set_by": "the products' parting", "ΔH_kJ_per_mol": 577, "log10_of_the_prefactor_of_exp(−ΔH/RT)_per_s": 19.7}}, "400 °C": {"log10_of_the_rate_per_s": {"ωB97M-V": -25.1, "PBE0-D3(BJ)": -21.8, "r²SCAN-D4": -20.8, "ωB97M(2)": -24.5, "CCSD(T)": -25.2}, "spread_across_methods_in_powers_of_ten": 4.4, "in_ωB97M-V": {"set_by": "the products' parting", "ΔH_kJ_per_mol": 576, "log10_of_the_prefactor_of_exp(−ΔH/RT)_per_s": 19.6}}}, "species": [{"species": "AlCl2(O2CH)", "name": "dichloro(formato)aluminium", "formula": "CHAlCl2O2", "spin": "singlet", "starts_relaxed": {"by the learned potential": 24, "by DFT, until clearly higher": 3}, "in_PBE0-D3(BJ)": {"bonds_to_the_centre": [{"ligand": "Cl", "count": 2, "distances_Å": {"Al–Cl": 2.077}, "bond_order": 0.95, "relaxed_force_constant_N_per_m": 273, "ligand's_intrinsic_charge_e": -0.37}, {"ligand": "O2CH", "count": 1, "binds": "by 2 of its 2 possible donor atoms", "distances_Å": {"Al–O": [1.89, 1.89]}, "sum_of_those_bonds'_orders": 0.78, "ligand's_intrinsic_charge_e": -0.45}], "angles_degrees": {"Cl–Al–Cl": [121], "Cl–Al–O": [114], "O–Al–O": [70]}, "centre's_charge_e": {"intrinsic": 1.19, "Bader": 2.47}, "dipole_moment_D": 3.22, "highest_filled_level_eV": -9.21, "orbital_gap_eV": 7.51, "zero_point_energy_kJ_per_mol": 74.4, "entropy_at_298_K_J_per_mol_K": 347, "strongest_harmonic_infrared_bands_[cm⁻¹,km/mol]": [[606, 181], [627, 228], [1303, 58], [1430, 113], [1604, 271]], "atoms_Å": "Al 0.000 0.000 0.000; Cl -1.316 -1.462 0.669; Cl -0.580 1.417 -1.404; O 1.124 0.689 1.355; C 2.059 0.048 0.795; O 1.769 -0.622 -0.237; H 3.077 0.071 1.189"}}, {"species": "AlCl2", "name": "aluminium dichloride", "formula": "AlCl2", "spin": "doublet", "⟨S²⟩_in_ωB97M-V": 0.751, "starts_relaxed": {"by the learned potential": 8, "by DFT, until clearly higher": 3}, "in_PBE0-D3(BJ)": {"bonds_to_the_centre": [{"ligand": "Cl", "count": 2, "distances_Å": {"Al–Cl": 2.101}, "bond_order": 1.0, "relaxed_force_constant_N_per_m": 241, "ligand's_intrinsic_charge_e": -0.36}], "angles_degrees": {"Cl–Al–Cl": [119]}, "centre's_charge_e": {"intrinsic": 0.72, "Bader": 1.63}, "centre's_intrinsic_spin_population": 0.83, "dipole_moment_D": 1.49, "highest_filled_level_eV": -6.72, "orbital_gap_eV": 3.38, "zero_point_energy_kJ_per_mol": 7.0, "entropy_at_298_K_J_per_mol_K": 290, "strongest_harmonic_infrared_bands_[cm⁻¹,km/mol]": [[144, 7], [456, 46], [571, 169]], "atoms_Å": "Al 0.000 0.000 0.000; Cl 0.997 0.455 -1.792; Cl 0.917 -1.303 1.369"}}, {"species": "O2CH", "name": "the neutral radical of the formato ligand", "formula": "CHO2", "smiles": "[O]C=O", "spin": "doublet", "⟨S²⟩_in_ωB97M-V": 0.756}], "notes_on_the_results": {"doubts": ["CCSD(T) is unsure for O2CH, whose T1 diagnostic is 0.050.", "The DFT code warned of O2CH in CCSD(T) (other roots, reference not lowest), so that method's value is less sure."]}, "run_times": ["search over shapes, conformers and spins, with the learned potential OrbMol-v2, 3 runs (3 to 7 atoms): 9 to 29 s each on 4 vCPUs (AMD EPYC).", "PBE0-D3(BJ) relaxations and vibrations, in the DFT code, 3 runs (3 to 7 atoms): 31 to 280 s each on 4 vCPUs (AMD EPYC).", "single points in four functionals, with PBE0's charges and bond orders, in the DFT code, 3 runs (3 to 7 atoms): 10 to 74 s each on 4 vCPUs (AMD EPYC).", "CCSD(T) in a triple-zeta basis, and MP2 in a quadruple-zeta one, in the DFT code (7 atoms): 39 s on 8 vCPUs (AMD EPYC).", "CCSD(T) in a triple-zeta basis, and MP2 in a quadruple-zeta one, in the DFT code, 3 runs (3 to 4 atoms): 8 to 47 s each on 4 vCPUs (AMD EPYC, Intel Xeon).", "PBE0-D3(BJ) single points of the two unrelaxed fragments, in the DFT code (3 atoms): 12 s on 4 vCPUs (AMD EPYC)."]}